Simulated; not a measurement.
{"material": "amorphous Ga₂Zn₂O₅ on monolayer MoS₂", "family": "amorphous insulators on monolayer channels", "design": {"channel": "MoS2", "host": "Ga", "guest": "Zn", "share": 0.5, "nitrogen": 0}, "what": "one periodic stack of amorphous Ga₂Zn₂O₅ and monolayer MoS₂, with two interfaces", "formula": "Ga32Mo12Zn32H8O84S24", "method": "A stack is periodic, with one perfect trigonal prismatic sheet of 12 formula units between the two faces of a film of the insulator. The film was melted and quenched alone by the learned potential PET-MAD, with every mass set to 25 u, and four hydrogens on each face, which extra anions balance (two H₂O in an oxide). Restraints kept it within 21 Å, the anions apart, and each hydrogen on an anion near its face. That potential, with D3's dispersion, laid the sheet on the film and set the stack's height. Then r²SCAN+rVV10 relaxed its atoms for up to about eight steps at Γ, and r²SCAN at one other k-point lined up the sheet and the film's middle by the potentials at their atoms. The insulator's edges are medians over 6 cells of the glass alone, which PET-MAD quenched and r²SCAN relaxed. They are from PBE0 with 1/ε∞ of exact exchange, in one snapshot of PET-MAD's zero-point and 300 K vibrations. The sheet is cut from the 2H crystal, as r²SCAN+rVV10 relaxes that. Its edges are the free sheet's in HSE06, each moved as spin–orbit coupling moves r²SCAN's. The code is our DFT code, but for the crystal, the spin–orbit shifts and the glass's ε∞, which are VASP's.", "check_against_measurements": {"summary": "This method failed its check, against 20 barriers for holes by photoemission on MoS₂ and WS₂ of one or more layers. A change of insulator was 1.31 eV off (root mean square), where 0.5 was allowed and predicting no change gives 1.28. The values were 1.0 eV off, and the worst, one each of TiO₂ and ZnO, 2.5 eV. Three changes of channel on silica were 0.95 eV off, against 0.57. Six conduction edges by internal photoemission were from 0.4 eV too low to 1.4 eV too high. These figures are from before hydrogen was tethered to the anions in the melt. The channel's gap, which the barrier for electrons subtracts, is unchecked, as are the density, the permittivity and the bonds.", "properties": {}}, "caveats": ["The barriers rest on the dipoles of the film's faces, which the potential and the assumed amount of hydrogen set, and the standard errors leave that out. The potential feels no long-range field, and nothing keeps a film unpolarised. So a stack's barriers are for the film's middle, between faces whose own can differ by 2 eV. An insulator that is grown on a sheet may meet it quite differently, and its screening of the sheet's gap isn't included.", "A stack has a gap if r²SCAN gives it over 0.3 eV at its one k-point. The others are averaged in, and the mean is unsound if they are the majority.", "By our own rule, a cell is partly crystallised if its cations' strongest Bragg peak is over half a perfect crystal's. Glassy ones have 0.15 to 0.4 of it, and some lie between.", "The hybrid's gaps of these glasses can miss those of real films by about 2 eV either way. Silica's is 9.9 eV against a measured 8.9 (Afanas'ev and Stesmans, 2000).", "The quick quench leaves defects in some films, such as molecules of water, or silicon with under four anions."], "against_photoemission": "This very pair wasn't compared. In the check's ZnO on multilayer MoS₂, the barrier for holes is 2.50 eV below one group's measured value. This design may miss by another amount.", "this_stack": {"electron_barrier_ev": 0.826, "hole_barrier_ev": 0.942, "r2scan_gap_at_one_k_point_ev": 1.876}, "mean_of_all_stacks": {"electron_barrier_ev": 0.514, "hole_barrier_ev": 1.256, "percent_with_a_gap": 100.0}, "partly_crystallised": false, "strongest_bragg_peak_of_the_cations": 0.245, "closest_pair_across_without_hydrogen": {"atoms": "S–O", "angstrom": 2.96}, "hydrogens_on_no_anion": 0, "oxygens_with_two_or_more_hydrogens": 0, "quench_ps": 15.6, "structure_from_learned_potential": {"lattice_angstrom": [[11.0, 0.0, 0.0], [-5.5, 9.526, 0.0], [0.0, 0.0, 27.393]], "sites_fractional": [["Mo", 0.1465, 0.6603, 0.0559], ["S", 0.8123, 0.3261, 0.0003], ["S", 0.8113, 0.3274, 0.1133], ["Mo", 0.3126, 0.9933, 0.0557], ["S", 0.9802, 0.6605, 0.999], ["S", 0.98, 0.6605, 0.1125], ["Mo", 0.1463, 0.1592, 0.0567], ["S", 0.814, 0.8286, 0.9991], ["S", 0.8125, 0.8248, 0.1129], ["Mo", 0.3126, 0.4928, 0.056], ["S", 0.9793, 0.1593, 0.0012], ["S", 0.9793, 0.1596, 0.114], ["Mo", 0.4789, 0.8265, 0.0561], ["S", 0.1448, 0.4915, 0.9996], ["S", 0.1473, 0.4945, 0.1131], ["Mo", 0.4764, 0.3234, 0.0548], ["S", 0.146, 0.9936, 0.9993], ["S", 0.146, 0.9923, 0.1128], ["Mo", 0.6458, 0.6609, 0.0551], ["S", 0.3102, 0.3255, 0.999], ["S", 0.3137, 0.327, 0.1126], ["Mo", 0.8125, 0.9926, 0.0571], ["S", 0.478, 0.6597, 0.9989], ["S", 0.4799, 0.6598, 0.1126], ["Mo", 0.6447, 0.1596, 0.0565], ["S", 0.3128, 0.8265, 0.999], ["S", 0.3127, 0.8279, 0.1126], ["Mo", 0.8134, 0.4936, 0.0557], ["S", 0.4794, 0.1584, 0.9988], ["S", 0.478, 0.1599, 0.1125], ["Mo", 0.9798, 0.8266, 0.0558], ["S", 0.646, 0.4929, 0.9985], ["S", 0.6421, 0.4909, 0.1096], ["Mo", 0.979, 0.3262, 0.0571], ["S", 0.6471, 0.9938, 0.9998], ["S", 0.6449, 0.9933, 0.1134], ["O", 0.67, 0.6081, 0.7065], ["Ga", 0.1861, 0.3284, 0.6889], ["Ga", 0.4659, 0.0473, 0.5198], ["Zn", 0.4452, 0.3023, 0.6772], ["Ga", 0.652, 0.8113, 0.3904], ["Ga", 0.9484, 0.342, 0.8503], ["O", 0.9236, 0.2523, 0.908], ["Ga", 0.1037, 0.7662, 0.3607], ["O", 0.9206, 0.6192, 0.3608], ["Zn", 0.8154, 0.9999, 0.2815], ["O", 0.2071, 0.9347, 0.2278], ["O", 0.2264, 0.8399, 0.4156], ["Zn", 0.8405, 0.7669, 0.4473], ["Zn", 0.6442, 0.2395, 0.7781], ["Zn", 0.9717, 0.4504, 0.703], ["Zn", 0.3326, 0.4785, 0.6034], ["O", 0.9892, 0.4697, 0.6331], ["Zn", 0.2785, 0.8392, 0.2698], ["O", 0.2631, 0.6817, 0.7889], ["O", 0.1121, 0.3415, 0.8315], ["O", 0.5913, 0.2862, 0.268], ["Zn", 0.6746, 0.2294, 0.6631], ["O", 0.3116, 0.6621, 0.4908], ["O", 0.2928, 0.2027, 0.8211], ["Ga", 0.1315, 0.2358, 0.2954], ["Zn", 0.3669, 0.5593, 0.4435], ["Ga", 0.5706, 0.4524, 0.4148], ["O", 0.1905, 0.1966, 0.5306], ["O", 0.5083, 0.4974, 0.5782], ["O", 0.7258, 0.9246, 0.8481], ["O", 0.0237, 0.395, 0.5347], ["Ga", 0.1141, 0.6782, 0.8191], ["O", 0.3286, 0.1304, 0.6445], ["O", 0.4933, 0.1413, 0.3451], ["Zn", 0.874, 0.8644, 0.6352], ["O", 0.2552, 0.9427, 0.7325], ["O", 0.7766, 0.1986, 0.6126], ["Zn", 0.7751, 0.7417, 0.2396], ["O", 0.598, 0.7887, 0.5318], ["O", 0.9419, 0.8036, 0.2804], ["Zn", 0.9266, 0.334, 0.3095], ["Ga", 0.8403, 0.7375, 0.3406], ["Ga", 0.1079, 0.9781, 0.2746], ["O", 0.982, 0.698, 0.7817], ["O", 0.7506, 0.8555, 0.3336], ["O", 0.2657, 0.1015, 0.4376], ["Ga", 0.1191, 0.1758, 0.8331], ["O", 0.1652, 0.3033, 0.6232], ["Zn", 0.1336, 0.871, 0.5697], ["Zn", 0.5779, 0.3535, 0.5683], ["O", 0.4264, 0.6414, 0.3004], ["O", 0.9673, 0.578, 0.4644], ["O", 0.1375, 0.1748, 0.7265], ["Zn", 0.0468, 0.2485, 0.515], ["O", 0.9308, 0.3678, 0.3806], ["Zn", 0.9473, 0.0096, 0.7328], ["O", 0.5313, 0.0283, 0.6805], ["O", 0.6977, 0.5882, 0.297], ["Ga", 0.7367, 0.4677, 0.2625], ["Ga", 0.8755, 0.5874, 0.5211], ["O", 0.7858, 0.7007, 0.5936], ["O", 0.1477, 0.4505, 0.7235], ["O", 0.2733, 0.9219, 0.5174], ["O", 0.0473, 0.6648, 0.5579], ["O", 0.6803, 0.8447, 0.2341], ["Ga", 0.5011, 0.5906, 0.7234], ["O", 0.0019, 0.866, 0.4941], ["Zn", 0.9817, 0.0364, 0.4044], ["O", 0.7561, 0.9873, 0.7386], ["Zn", 0.2465, 0.4875, 0.7901], ["Ga", 0.0616, 0.7951, 0.7218], ["O", 0.1846, 0.6866, 0.3189], ["O", 0.6158, 0.3615, 0.6401], ["O", 0.4364, 0.5255, 0.7854], ["Zn", 0.2759, 0.1293, 0.7525], ["O", 0.3853, 0.4434, 0.6817], ["O", 0.485, 0.9402, 0.2762], ["O", 0.3393, 0.7301, 0.2185], ["O", 0.777, 0.3486, 0.7208], ["Zn", 0.6964, 0.4652, 0.7322], ["O", 0.7838, 0.9183, 0.4369], ["O", 0.4711, 0.7383, 0.4049], ["O", 0.8406, 0.0605, 0.536], ["O", 0.2283, 0.4858, 0.3901], ["O", 0.7385, 0.623, 0.4967], ["Zn", 0.3292, 0.0382, 0.3813], ["Ga", 0.7151, 0.0381, 0.7974], ["O", 0.2727, 0.1939, 0.2849], ["Zn", 0.4671, 0.3732, 0.8035], ["O", 0.9038, 0.4724, 0.2713], ["O", 0.2327, 0.8548, 0.846], ["Ga", 0.6464, 0.6595, 0.5463], ["Zn", 0.9686, 0.9903, 0.5322], ["O", 0.23, 0.8417, 0.6259], ["Zn", 0.3606, 0.903, 0.7866], ["O", 0.0403, 0.2029, 0.4484], ["Ga", 0.1354, 0.6452, 0.6178], ["Ga", 0.6161, 0.9182, 0.6904], ["O", 0.7747, 0.1519, 0.2931], ["O", 0.0167, 0.0693, 0.8914], ["O", 0.1298, 0.4015, 0.2905], ["Ga", 0.8679, 0.4781, 0.409], ["O", 0.428, 0.4221, 0.4593], ["O", 0.5477, 0.0348, 0.7936], ["Ga", 0.8889, 0.9039, 0.8549], ["O", 0.0388, 0.9674, 0.5941], ["Ga", 0.0621, 0.3194, 0.3985], ["O", 0.4591, 0.3891, 0.357], ["Zn", 0.2713, 0.6637, 0.7138], ["Ga", 0.7094, 0.022, 0.5862], ["O", 0.5387, 0.9973, 0.4681], ["O", 0.0385, 0.1803, 0.3542], ["Ga", 0.3325, 0.2411, 0.4859], ["Zn", 0.1984, 0.1546, 0.602], ["O", 0.4721, 0.7402, 0.7094], ["O", 0.968, 0.5243, 0.8499], ["O", 0.2964, 0.6329, 0.6039], ["O", 0.9901, 0.0073, 0.8022], ["Zn", 0.1175, 0.5775, 0.5034], ["Zn", 0.6748, 0.5596, 0.6378], ["Ga", 0.3477, 0.9836, 0.6653], ["O", 0.4639, 0.2143, 0.5222], ["Zn", 0.3851, 0.8228, 0.4429], ["Zn", 0.6845, 0.9567, 0.4865], ["Zn", 0.4163, 0.7618, 0.5534], ["O", 0.6785, 0.4448, 0.8072], ["Zn", 0.532, 0.5683, 0.3266], ["O", 0.6711, 0.644, 0.3937], ["Ga", 0.8913, 0.3634, 0.5804], ["O", 0.6838, 0.3836, 0.422], ["Ga", 0.4451, 0.2596, 0.3125], ["O", 0.9757, 0.8588, 0.3914], ["O", 0.8392, 0.7269, 0.8688], ["O", 0.7732, 0.4185, 0.5522], ["O", 0.1994, 0.9356, 0.3257], ["O", 0.5248, 0.9731, 0.57], ["Ga", 0.5981, 0.1212, 0.2959], ["Ga", 0.1687, 0.9209, 0.4644], ["Ga", 0.2472, 0.5622, 0.3279], ["O", 0.011, 0.0758, 0.2601], ["O", 0.8078, 0.2275, 0.8092], ["O", 0.9555, 0.8621, 0.6978], ["O", 0.1011, 0.6633, 0.6967], ["Ga", 0.5043, 0.7903, 0.2549], ["O", 0.7192, 0.9164, 0.6376], ["O", 0.7696, 0.5784, 0.2069], ["O", 0.4873, 0.2671, 0.7451], ["Ga", 0.8382, 0.5948, 0.8298], ["H", 0.1589, 0.8892, 0.1982], ["H", 0.9746, 0.5636, 0.2835], ["H", 0.283, 0.63, 0.2146], ["H", 0.712, 0.536, 0.1783], ["H", 0.6374, 0.8438, 0.8568], ["H", 0.1956, 0.9149, 0.8549], ["H", 0.8388, 0.232, 0.9249], ["H", 0.9734, 0.1209, 0.9061]]}, "structure_after_r2scan": {"lattice_angstrom": [[11.0, 0.0, 0.0], [-5.5, 9.526, 0.0], [0.0, 0.0, 27.393]], "sites_fractional": [["Mo", 0.1122, 0.6393, 0.0568], ["S", 0.7782, 0.3049, 0.0011], ["S", 0.778, 0.3071, 0.1148], ["Mo", 0.2782, 0.9721, 0.057], ["S", 0.9457, 0.6393, 0.9996], ["S", 0.9463, 0.6394, 0.1137], ["Mo", 0.1113, 0.1388, 0.0579], ["S", 0.7788, 0.8078, 0.0001], ["S", 0.7784, 0.804, 0.1145], ["Mo", 0.2785, 0.4725, 0.0572], ["S", 0.9441, 0.138, 0.0021], ["S", 0.9453, 0.1391, 0.1156], ["Mo", 0.4449, 0.806, 0.0576], ["S", 0.111, 0.4711, 0.0004], ["S", 0.1131, 0.4738, 0.1146], ["Mo", 0.4432, 0.3041, 0.0563], ["S", 0.1116, 0.973, 0.0002], ["S", 0.111, 0.9711, 0.1142], ["Mo", 0.6115, 0.6399, 0.0566], ["S", 0.2762, 0.3047, 0.9999], ["S", 0.2789, 0.3059, 0.1143], ["Mo", 0.7781, 0.9721, 0.0586], ["S", 0.4444, 0.6398, 0.0001], ["S", 0.4457, 0.6393, 0.1142], ["Mo", 0.6111, 0.1389, 0.0579], ["S", 0.279, 0.8059, 1.0], ["S", 0.2777, 0.8061, 0.1141], ["Mo", 0.779, 0.4731, 0.0568], ["S", 0.4453, 0.138, 0.9999], ["S", 0.4436, 0.1389, 0.1143], ["Mo", 0.9449, 0.8053, 0.0568], ["S", 0.6114, 0.4724, 0.9995], ["S", 0.6088, 0.4706, 0.112], ["Mo", 0.9452, 0.3057, 0.0582], ["S", 0.6127, 0.9729, 0.001], ["S", 0.6106, 0.9722, 0.1153], ["O", 0.6778, 0.614, 0.7058], ["Ga", 0.1942, 0.3349, 0.6888], ["Ga", 0.472, 0.0505, 0.5194], ["Zn", 0.4537, 0.309, 0.6766], ["Ga", 0.6602, 0.813, 0.3899], ["Ga", 0.9568, 0.3506, 0.8495], ["O", 0.9289, 0.2649, 0.9084], ["Ga", 0.1138, 0.7663, 0.3599], ["O", 0.9296, 0.6221, 0.3601], ["Zn", 0.8245, 0.0035, 0.2815], ["O", 0.2155, 0.9375, 0.2268], ["O", 0.2345, 0.8413, 0.4149], ["Zn", 0.8482, 0.7693, 0.4472], ["Zn", 0.652, 0.2457, 0.7772], ["Zn", 0.9796, 0.4562, 0.7028], ["Zn", 0.3406, 0.4839, 0.6033], ["O", 0.9977, 0.4747, 0.633], ["Zn", 0.2888, 0.8444, 0.2697], ["O", 0.2708, 0.6894, 0.7884], ["O", 0.1207, 0.3504, 0.8315], ["O", 0.6014, 0.2894, 0.2683], ["Zn", 0.6828, 0.2351, 0.6621], ["O", 0.3217, 0.6655, 0.4908], ["O", 0.3006, 0.2107, 0.8209], ["Ga", 0.1408, 0.2382, 0.2948], ["Zn", 0.3747, 0.5618, 0.4429], ["Ga", 0.5788, 0.4553, 0.4153], ["O", 0.195, 0.1985, 0.5302], ["O", 0.5171, 0.504, 0.5783], ["O", 0.7327, 0.9298, 0.8472], ["O", 0.0331, 0.4024, 0.5348], ["Ga", 0.1226, 0.6872, 0.8188], ["O", 0.3339, 0.1354, 0.6454], ["O", 0.5005, 0.1422, 0.3453], ["Zn", 0.8817, 0.8699, 0.6347], ["O", 0.2634, 0.9486, 0.7324], ["O", 0.7855, 0.2017, 0.6123], ["Zn", 0.7797, 0.7427, 0.2406], ["O", 0.6116, 0.8002, 0.534], ["O", 0.95, 0.8058, 0.2796], ["Zn", 0.9369, 0.3391, 0.3085], ["Ga", 0.8504, 0.7413, 0.3403], ["Ga", 0.1162, 0.9804, 0.2741], ["O", 0.9907, 0.7077, 0.7817], ["O", 0.7583, 0.8569, 0.3329], ["O", 0.2712, 0.1022, 0.4374], ["Ga", 0.1273, 0.1849, 0.8324], ["O", 0.1737, 0.3085, 0.6232], ["Zn", 0.1405, 0.8756, 0.569], ["Zn", 0.5848, 0.3584, 0.567], ["O", 0.4357, 0.6432, 0.2997], ["O", 0.9759, 0.5834, 0.464], ["O", 0.1457, 0.1825, 0.7273], ["Zn", 0.0532, 0.2546, 0.5142], ["O", 0.9404, 0.3726, 0.3798], ["Zn", 0.9552, 0.0164, 0.7326], ["O", 0.5387, 0.0343, 0.6805], ["O", 0.7065, 0.5905, 0.2974], ["Ga", 0.7458, 0.4715, 0.2624], ["Ga", 0.8828, 0.5912, 0.5208], ["O", 0.7951, 0.7052, 0.5934], ["O", 0.157, 0.4582, 0.7231], ["O", 0.2803, 0.923, 0.5166], ["O", 0.055, 0.6695, 0.5577], ["O", 0.6885, 0.8485, 0.2333], ["Ga", 0.5097, 0.5981, 0.7229], ["O", 0.0091, 0.868, 0.4942], ["Zn", 0.9903, 0.0398, 0.4044], ["O", 0.7642, 0.9945, 0.738], ["Zn", 0.2556, 0.4957, 0.7898], ["Ga", 0.0699, 0.802, 0.7214], ["O", 0.1935, 0.6878, 0.3177], ["O", 0.6223, 0.3654, 0.6391], ["O", 0.4452, 0.5333, 0.7849], ["Zn", 0.2842, 0.1352, 0.7524], ["O", 0.3932, 0.4493, 0.6818], ["O", 0.4947, 0.944, 0.2761], ["O", 0.3473, 0.7317, 0.2183], ["O", 0.7845, 0.3556, 0.7202], ["Zn", 0.7072, 0.4742, 0.7322], ["O", 0.7912, 0.9207, 0.4365], ["O", 0.4791, 0.7412, 0.4042], ["O", 0.8512, 0.0682, 0.5352], ["O", 0.2376, 0.4879, 0.3891], ["O", 0.7443, 0.6257, 0.4966], ["Zn", 0.3343, 0.041, 0.3808], ["Ga", 0.7234, 0.0453, 0.7969], ["O", 0.2819, 0.1957, 0.2849], ["Zn", 0.4758, 0.3804, 0.8028], ["O", 0.9139, 0.4772, 0.2693], ["O", 0.2419, 0.8639, 0.8454], ["Ga", 0.6559, 0.6666, 0.5464], ["Zn", 0.9787, 0.9966, 0.5313], ["O", 0.2368, 0.8469, 0.6257], ["Zn", 0.3698, 0.9094, 0.786], ["O", 0.0504, 0.2074, 0.4478], ["Ga", 0.1435, 0.6502, 0.6169], ["Ga", 0.6242, 0.9248, 0.6897], ["O", 0.7845, 0.156, 0.2929], ["O", 0.0226, 0.0794, 0.8911], ["O", 0.1395, 0.4041, 0.2894], ["Ga", 0.8771, 0.4821, 0.4087], ["O", 0.4347, 0.424, 0.4593], ["O", 0.5562, 0.0421, 0.7934], ["Ga", 0.8972, 0.9124, 0.8548], ["O", 0.0466, 0.9724, 0.5938], ["Ga", 0.0705, 0.3222, 0.3975], ["O", 0.4677, 0.3907, 0.3574], ["Zn", 0.279, 0.6703, 0.7129], ["Ga", 0.7169, 0.0244, 0.5849], ["O", 0.5468, 0.0022, 0.4677], ["O", 0.0464, 0.1825, 0.3535], ["Ga", 0.3365, 0.2424, 0.4853], ["Zn", 0.2062, 0.1595, 0.6015], ["O", 0.4798, 0.7471, 0.709], ["O", 0.9765, 0.5324, 0.8494], ["O", 0.3057, 0.6391, 0.6041], ["O", 0.9978, 0.0155, 0.8021], ["Zn", 0.1276, 0.5853, 0.5031], ["Zn", 0.6807, 0.5628, 0.6369], ["Ga", 0.3551, 0.9887, 0.6649], ["O", 0.468, 0.2165, 0.5222], ["Zn", 0.3941, 0.8259, 0.4427], ["Zn", 0.6952, 0.9652, 0.4853], ["Zn", 0.4256, 0.7677, 0.5533], ["O", 0.6873, 0.4524, 0.8071], ["Zn", 0.5404, 0.5705, 0.3272], ["O", 0.6792, 0.6464, 0.3939], ["Ga", 0.8992, 0.3675, 0.5804], ["O", 0.6931, 0.3871, 0.4222], ["Ga", 0.4546, 0.2624, 0.3126], ["O", 0.9826, 0.8619, 0.3914], ["O", 0.8505, 0.7364, 0.8687], ["O", 0.7807, 0.4222, 0.5521], ["O", 0.206, 0.9365, 0.3253], ["O", 0.532, 0.9794, 0.5701], ["Ga", 0.6077, 0.1245, 0.2963], ["Ga", 0.1743, 0.9205, 0.4636], ["Ga", 0.2567, 0.5644, 0.3271], ["O", 0.0197, 0.0784, 0.2594], ["O", 0.8176, 0.2347, 0.8083], ["O", 0.9637, 0.8691, 0.6975], ["O", 0.1075, 0.6687, 0.6969], ["Ga", 0.5132, 0.7936, 0.255], ["O", 0.7267, 0.9208, 0.6372], ["O", 0.7657, 0.576, 0.2056], ["O", 0.4951, 0.2737, 0.7448], ["Ga", 0.847, 0.6024, 0.8297], ["H", 0.1608, 0.8836, 0.1993], ["H", 0.9863, 0.5679, 0.2815], ["H", 0.2887, 0.6308, 0.2185], ["H", 0.6909, 0.5293, 0.182], ["H", 0.6442, 0.8488, 0.8558], ["H", 0.2067, 0.9254, 0.8544], ["H", 0.8433, 0.2466, 0.9243], ["H", 0.9793, 0.1306, 0.906]]}, "definitions": "The barrier for holes is the channel's valence edge less the insulator's, and that for electrons is the insulator's conduction edge less the channel's. By our own rule, the glass's valence edge passes over one filled level for every 20 anions, which in oxides usually puts it 0.2 to 0.7 eV under the highest, and with nitrogen can put it further. Its conduction edge passes over up to as many empty levels that are spread over fewer than ten atoms.", "run_times": ["r²SCAN and HSE06 on the channel in our DFT code, 2 runs (3 to 12 atoms): 8 to 30 s each on 16 vCPUs (AMD EPYC, Intel Xeon).", "melt, quench and vibrations of the glass with PET-MAD, 6 runs (135 atoms): 3,164 to 4,138 s each on 4 vCPUs (AMD EPYC).", "r²SCAN relaxation of the glass in our DFT code, 6 runs (135 atoms): 243 to 547 s each on 16 vCPUs (AMD EPYC, Intel Xeon).", "levels of the glass in our DFT code, once with HSE06 and twice with dielectric-dependent PBE0, 6 runs (135 atoms): 527 to 1,126 s each on 16 vCPUs (AMD EPYC, Intel Xeon).", "melt and quench of the film with PET-MAD, 16 runs (156 atoms): 2,494 to 3,147 s each on 4 vCPUs (AMD EPYC, Intel Xeon).", "relaxation of the sheet on the film with PET-MAD and D3, 16 runs (192 atoms): 494 to 1,355 s each on 4 vCPUs (AMD EPYC, Intel Xeon).", "r²SCAN+rVV10 relaxation of the stack in our DFT code, 16 runs (192 atoms): 72 to 145 s each on 16 vCPUs (AMD EPYC, Intel Xeon)."]}